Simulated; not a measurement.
{"formula": "KYO2", "space_group": "R-3m", "property": "band gap", "method": {"name": "HSE06, without phonons or spin–orbit coupling, but for the values that name the coupling", "program": "dft"}, "notes": ["Coordinates of k are in the reciprocal axes of the conventional cell."], "values": {"band_gap_eV": 5.62, "gap_type": "indirect", "valence_top_at": "Γ", "conduction_bottom_at": "zone-boundary point k = (0, 0.5, 1)", "least_direct_gap_eV": 5.81, "least_direct_gap_at": "Γ", "band_gap_with_spin_orbit_eV": 5.6}, "structure": {"cell": {"a": 3.456, "c": 18.581}, "sites": [["K", "3a", 0, 0, 0], ["Y", "3b", 0, 0, 0.5], ["O", "6c", 0, 0, 0.2288]], "relaxed_in": "r²SCAN", "starting_structure": "a calculated one from the Materials Project"}, "ground_state": {"method": "r²SCAN", "program": "dft", "energy_above_hull_meV_per_atom": 0, "band_gap_eV": 4.55, "magnetic_order": "none"}, "notes_on_the_results": {"notes": ["The gap with spin–orbit coupling is HSE06's, less the 0.02 eV that the coupling takes from the gap in r²SCAN on this structure."], "on_the_method": {"known_error": "In our tests on crystals other than halides to which it gave 4 to 6 eV, HSE06 missed 14 measured band gaps by 0.4 eV on average, nearly always too narrow, and 28 edges of absorption by as much, either way."}}, "run_times": {"this_property": ["HSE06 single point with band energies (4 atoms, 100 k-points, bands at 3 k-points): 7 s on 16 vCPUs (AMD EPYC).", "r²SCAN+SOC single point with band energies (4 atoms, 196 k-points, with a search for the band edges over many further k-points): 8 s on 4 vCPUs (AMD EPYC).", "Together these used 2.4 vCPU-minutes.", "Of these, the runs added for a study of the band edges with spin–orbit coupling (methods run: r²SCAN+SOC) used 32 vCPU-seconds.", "A calculation may also rest on runs that weren't added for it."]}}